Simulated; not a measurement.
{"material": "amorphous La₈₅Ta₉Hf₆ oxide", "nominal_atomic_percent": {"Hf": 2.29, "La": 32.44, "O": 61.83, "Ta": 3.44}, "how_its_cells_were_made": "The learned potential PET-MAD-S 1.6 cooled 6 melts of about 100 atoms (starting temperature 3500 to 4200 K) at 79 to 730 K/ps, with its pressure corrected to DFT's, to 45% of their starting temperature, and then to 300 K in a few ps. VASP, in r²SCAN+rVV10 without spin, then relaxed each glass's atoms and volume at 0 K. Springs kept the hot anions from pairing. So fast a quench leaves more disorder than a real glass has, and the composition may really crystallise or unmix.", "cell": "Number 2 of 6. One cell's values scatter about the glass's.", "atoms_in_the_cell": {"Hf": 3, "La": 33, "O": 63, "Ta": 3}, "structure": {"method": "A learned potential's quench, last relaxed in r²SCAN+rVV10 by our DFT code.", "cubic_cell_side_angstrom": 11.99, "positions_angstrom": {"Hf": [[7.23, 6.76, 2.18], [4.64, 0.82, 7.55], [11.23, 6.66, 2.46]], "La": [[6.68, 3.7, 4.74], [10.0, 9.72, 1.73], [11.08, 3.29, 9.87], [11.59, 10.4, 7.07], [8.59, 0.31, 5.9], [3.34, 9.19, 9.74], [7.22, 3.36, 8.22], [4.7, 0.66, 11.69], [3.43, 3.59, 9.89], [5.82, 6.12, 10.32], [6.6, 9.91, 7.94], [10.09, 3.57, 2.14], [9.25, 6.32, 11.62], [1.25, 1.78, 0.76], [10.2, 3.79, 5.73], [0.67, 7.46, 5.11], [6.6, 9.79, 0.16], [8.95, 11.78, 10.02], [6.01, 9.79, 3.73], [9.53, 6.53, 8.02], [0.05, 0.12, 3.72], [3.41, 4.08, 6.34], [1.41, 4.25, 3.52], [11.71, 8.95, 10.74], [1.71, 6.03, 0.18], [7.71, 2.9, 11.68], [4.16, 0.98, 3.6], [5.98, 6.68, 6.94], [2.39, 10.18, 1.46], [1.6, 0.37, 9.6], [4.04, 6.69, 3.61], [4.87, 4.19, 1.15], [9.06, 8.75, 5.26]], "O": [[0.92, 10.24, 9.1], [2.56, 1.88, 7.46], [10.39, 10.82, 4.93], [6.93, 5.48, 0.4], [0.09, 4.95, 1.55], [6.85, 0.96, 3.91], [3.82, 5.48, 11.3], [7.41, 10.09, 10.03], [4.0, 1.12, 9.5], [3.58, 3.12, 4.12], [2.23, 0.4, 2.54], [10.96, 8.15, 6.68], [5.26, 2.58, 6.78], [9.27, 5.97, 2.09], [7.34, 10.34, 5.56], [8.07, 8.08, 0.77], [10.66, 7.11, 9.91], [3.88, 10.7, 7.82], [5.76, 3.38, 10.61], [11.39, 5.45, 4.23], [8.74, 3.74, 3.92], [1.22, 7.27, 2.81], [5.33, 11.48, 1.95], [8.26, 2.48, 6.39], [1.3, 0.02, 5.79], [10.09, 10.37, 11.51], [5.53, 8.05, 2.03], [11.95, 1.37, 10.94], [6.51, 0.32, 7.92], [8.77, 1.58, 1.69], [5.93, 2.1, 1.59], [3.33, 2.56, 0.15], [3.04, 5.28, 2.06], [5.97, 5.34, 2.92], [8.72, 2.19, 9.76], [11.07, 7.7, 0.71], [2.31, 11.83, 11.76], [11.91, 1.4, 8.2], [0.97, 3.43, 5.86], [1.8, 9.26, 6.27], [5.21, 8.04, 9.01], [2.33, 5.87, 5.12], [3.43, 10.02, 3.95], [10.46, 4.41, 7.91], [10.66, 8.22, 3.57], [9.48, 11.06, 7.83], [7.86, 10.76, 2.29], [4.78, 8.79, 5.9], [4.44, 10.16, 11.39], [7.42, 7.81, 3.91], [7.93, 5.55, 9.55], [7.68, 5.11, 6.56], [7.89, 8.04, 7.24], [11.05, 1.53, 5.6], [9.78, 4.01, 11.77], [11.98, 2.3, 2.79], [4.79, 5.03, 8.36], [7.14, 0.31, 11.94], [5.01, 5.45, 5.36], [1.92, 8.39, 11.51], [4.3, 11.9, 5.67], [1.26, 4.19, 10.55], [0.17, 10.6, 1.9]], "Ta": [[7.21, 0.61, 2.06], [0.78, 1.69, 6.57], [3.44, 10.11, 5.89]]}}, "density": {"method": "The volume that VASP's r²SCAN+rVV10 gave after the learned potential's quench.", "known_error": "It was 4% from the measured density (root mean square) in 45 oxide glasses and dense films.", "g_per_cm3": 6.43}, "thermal_conductivity": {"method": "Calculated by the harmonic theory of Allen and Feldman, in r²SCAN+rVV10 without spin, by our plane-wave PAW DFT code. That relaxed the cell's atoms again at its volume, to 0.003 eV/Å, and found its force constants by perturbation theory, at 500 eV and Γ. They were interpolated to 4×4×4 wavevectors, with the long-ranged forces of the Born charges. A mode's diffusivity sums its couplings to the others by the heat flux, and we gave that sum's delta function a Gaussian's standard deviation of 0.8 meV, which is four spacings of the lower half of the modes. The modes have Bose–Einstein statistics, and the structure is frozen at every temperature. Anharmonicity, the long free paths of sound waves, any electrons' heat and a film's interfaces are left out.", "known_error": "It usually reads low, and it failed its check on films. For about 55 bulk oxide glasses at room temperature, it gave a median 0.8 of the measured value, and 0.65 to 1.1 for eight in ten. About a quarter of those were measured as diffusivities, which we multiplied by our own heat capacities. For 19 oxide and nitride films the median was 0.8 too, but that range was 0.5 to 1.6, and it predicted the changes between one laboratory's films no better than assuming none. In–Zn and In–Ga–Zn oxides read 0.45 to 0.75, and no oxide of Hf or Zr could be checked. Other temperatures are nearly unchecked, and the cold values can be much lower still, as Si₃N₄'s was at 100 K.", "cautions": ["Some of these results are doubtful; see the notes after them."], "at_300_k_w_per_m_k": 0.667, "along_x_y_and_z_at_300_k_w_per_m_k": [0.673, 0.62, 0.707], "by_temperature_w_per_m_k": {"100 K": 0.399, "150 K": 0.514, "200 K": 0.587, "250 K": 0.635, "300 K": 0.667, "400 K": 0.703, "500 K": 0.723, "600 K": 0.734}, "notes_on_the_results": {"cautions": ["In this cell, some interpolated modes away from Γ are imaginary, and are left out."]}}, "dielectric_response": {"method": "Perturbation theory in r²SCAN+rVV10 by our DFT code, on a shifted 2×2×2 mesh, with the ions' part from the harmonic modes at Γ. One soft mode can dominate that part in a cell.", "known_error": "These weren't themselves checked against measurements. In 356 oxide cells both constants were a median 2% above those of a method in VASP, whose static constant erred by about 25% against measured oxides. That one was 1.6 to 1.8 times too high for five of nine films with much La or Zr, and only 0.4 to 0.6 of the four highest measured constants, those of Nb₂O₅, SrTa₂O₆, LaLuO₃ and a bismuth borate.", "electronic_dielectric_constant": 4.17, "static_dielectric_constant": 23.3, "mean_born_charges_e": {"Hf": 4.86, "La": 4.06, "O": -2.61, "Ta": 5.22}}, "notes_on_the_results": {"remarks": ["2 of the 6 melts showed Bragg peaks at first, and ended amorphous only when cooled again, faster."]}, "run_times": ["r²SCAN+rVV10 relaxation, perturbation theory with a field and Allen–Feldman sums in our DFT code (102 atoms): 962 s on 16 vCPUs (AMD EPYC)."]}